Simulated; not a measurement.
{"formula": "SnVO4", "space_group": "I4_1md", "property": "infrared spectrum", "method": {"name": "r²SCAN+U (U = 1 eV on V), from the harmonic vibrations at Γ and the Born charges, with those charges from Berry phases, and with the electronic permittivity in HSE06", "program": "dft", "known_error": "In our tests of r²SCAN on 200 measured infrared and Raman lines of 41 crystals, half of the frequencies were within 1.6% and nine in ten within 7%, soft ones worst, but no intensity was compared with a measurement; none of those tests was on a magnet."}, "notes": ["In our tests HSE06's electronic permittivity was 5% below the measured one in MnO, and 7 to 25% below PBEsol+U's in four oxides.", "By symmetry, the optical modes are 6B1 + 2B2, seen in Raman spectra alone; 5A1 + 9E, seen in both Raman and infrared spectra; and 2A2, seen in neither.", "The magnetic order has less symmetry than the atoms, and the modes are averaged over its domains, so any splitting that it causes is left out.", "The lines are at their harmonic, transverse frequencies. Stability away from Γ wasn't calculated. Intensities are areas, averaged over directions and for a mole of the formula as it's written. A relative one has the largest as 100, and is null where symmetry forbids the line. Brackets give the direction of the field that is absorbed. Only the main shares of the kinetic energy are given. A line with no motion named may still stretch bonds.", "The values leave out spin–orbit coupling.", "The remaining notes are on the crystal's structure and ground state.", "r²SCAN+U can choose the wrong magnetic order, or give one to a crystal that really has none.", "A U can give moments to a compound with one d electron that really has none, as it does the metal SrVO₃, and VO₂, whose ions really pair."], "structure": {"cell": {"a": 6.512, "c": 6.206}, "sites": [["Sn", "4a", 0, 0, 0], ["V", "4a", 0, 0, 0.4977], ["O", "8b", 0, 0.1907, 0.2625], ["O", "8b", 0, 0.2028, 0.7421]], "relaxed_in": "r²SCAN+U (U = 1 eV on V)", "starting_structure": "a calculated one from the Alexandria database"}, "values": {"infrared_active_lines": 14, "strongest_line_cm-1": 93, "its_intensity_km_per_mol": 4178, "total_intensity_km_per_mol": 9294, "highest_polar_longitudinal_frequency_cm-1": 810, "lines": [{"frequency_cm-1": 93, "symmetry": "E (⊥ c)", "relative_intensity": 100, "raman_active": true, "kinetic_energy": "O 67%, V 27%", "motion": "stretches V–O"}, {"frequency_cm-1": 143, "symmetry": "B2", "relative_intensity": null, "raman_active": true, "kinetic_energy": "O 100%"}, {"frequency_cm-1": 146, "symmetry": "E (⊥ c)", "relative_intensity": 13, "raman_active": true, "kinetic_energy": "Sn 47%, V 39%"}, {"frequency_cm-1": 148, "symmetry": "B1", "relative_intensity": null, "raman_active": true, "kinetic_energy": "Sn 69%, V 23%"}, {"frequency_cm-1": 235, "symmetry": "E (⊥ c)", "relative_intensity": 0, "raman_active": true, "kinetic_energy": "Sn 55%, V 28%, O 17%"}, {"frequency_cm-1": 260, "symmetry": "E (⊥ c)", "relative_intensity": 3, "raman_active": true, "kinetic_energy": "O 83%, Sn 15%"}, {"frequency_cm-1": 279, "symmetry": "A1 (∥ c)", "relative_intensity": 38, "raman_active": true, "kinetic_energy": "O 86%", "motion": "stretches V–O"}, {"frequency_cm-1": 280, "symmetry": "B2", "relative_intensity": null, "raman_active": true, "kinetic_energy": "O 100%"}, {"frequency_cm-1": 283, "symmetry": "A2", "relative_intensity": null, "raman_active": false, "kinetic_energy": "O 100%"}, {"frequency_cm-1": 359, "symmetry": "E (⊥ c)", "relative_intensity": 1, "raman_active": true, "kinetic_energy": "V 68%, O 17%, Sn 15%"}, {"frequency_cm-1": 370, "symmetry": "A1 (∥ c)", "relative_intensity": 0, "raman_active": true, "kinetic_energy": "V 49%, Sn 41%"}, {"frequency_cm-1": 384, "symmetry": "B1", "relative_intensity": null, "raman_active": true, "kinetic_energy": "V 73%, Sn 26%"}, {"frequency_cm-1": 422, "symmetry": "A2", "relative_intensity": null, "raman_active": false, "kinetic_energy": "O 100%"}, {"frequency_cm-1": 432, "symmetry": "E (⊥ c)", "relative_intensity": 8, "raman_active": true, "kinetic_energy": "O 89%", "motion": "stretches V–O"}, {"frequency_cm-1": 453, "symmetry": "B1", "relative_intensity": null, "raman_active": true, "kinetic_energy": "O 99%", "motion": "stretches V–O and Sn–O"}, {"frequency_cm-1": 483, "symmetry": "E (⊥ c)", "relative_intensity": 4, "raman_active": true, "kinetic_energy": "O 96%", "motion": "stretches Sn–O"}, {"frequency_cm-1": 488, "symmetry": "A1 (∥ c)", "relative_intensity": 25, "raman_active": true, "kinetic_energy": "O 79%, V 20%", "motion": "stretches V–O"}, {"frequency_cm-1": 518, "symmetry": "B1", "relative_intensity": null, "raman_active": true, "kinetic_energy": "O 95%", "motion": "stretches V–O and Sn–O"}, {"frequency_cm-1": 542, "symmetry": "E (⊥ c)", "relative_intensity": 0, "raman_active": true, "kinetic_energy": "O 98%", "motion": "stretches Sn–O and V–O"}, {"frequency_cm-1": 598, "symmetry": "A1 (∥ c)", "relative_intensity": 0, "raman_active": true, "kinetic_energy": "O 99%", "motion": "stretches Sn–O"}, {"frequency_cm-1": 653, "symmetry": "E (⊥ c)", "relative_intensity": 28, "raman_active": true, "kinetic_energy": "O 92%", "motion": "stretches Sn–O"}, {"frequency_cm-1": 706, "symmetry": "B1", "relative_intensity": null, "raman_active": true, "kinetic_energy": "O 97%", "motion": "stretches Sn–O and V–O"}, {"frequency_cm-1": 735, "symmetry": "A1 (∥ c)", "relative_intensity": 0, "raman_active": true, "kinetic_energy": "O 99%", "motion": "stretches Sn–O"}, {"frequency_cm-1": 796, "symmetry": "B1", "relative_intensity": null, "raman_active": true, "kinetic_energy": "O 100%", "motion": "stretches Sn–O"}]}, "ground_state": {"method": "r²SCAN+U", "program": "dft", "energy_above_hull_meV_per_atom": 37, "magnetic_order": "antiferromagnetic"}, "notes_on_the_results": {"notes": ["The Born charges, as means over directions and each element's atoms, are 4.71 for Sn, 6.08 for V and −2.70 for O.", "The remaining notes are on the crystal's structure and ground state.", "Another structure of this formula, one from the Materials Project in space group Cmmm, lies 13 meV per atom below the crystal."]}, "run_times": {"this_property": ["r²SCAN+U finite-difference Γ-point phonons with their ground state, 2 runs (24 atoms, spin-polarised): 57 min (96 k-points) and 2.8 h (360 k-points) on 16 vCPUs (AMD EPYC).", "r²SCAN+U single point with Berry-phase polarisation, 45 runs (24 atoms, 245 k-points, spin-polarised): 2.7 to 8.3 min each on 16 vCPUs, summing to 3.5 h.", "HSE06 single point (24 atoms, 32 k-points, spin-polarised): 4.3 min on 16 vCPUs (AMD EPYC).", "HSE06 DFPT permittivity and Born charges with their ground state (24 atoms, 32 k-points, spin-polarised): 40 min on 32 vCPUs (AMD EPYC).", "Together these used 138 vCPU-hours."]}}